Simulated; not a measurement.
{"formula": "ScIr4Zn8", "space_group": "I4/mmm", "property": "orbital make-up of the electronic states", "method": {"name": "r²SCAN, with Löwdin's projections of the states", "program": "our DFT code", "known_error": "In our tests on 61 crystals, our DFT code and VASP agreed within 0.05 eV on a centre and 1 point on a share nine times in ten, but another choice of orbitals often changes a share by 10 to 60% of itself, and typically moves a centre by 0.1 eV, or by 0.3 for an early metal's d and 0.7 for a metal's p."}, "notes": ["Our DFT code projects the states on free atoms' orbitals, made orthogonal by Löwdin's method, and our own script averages over energy, so counts and shares are approximate.", "A shell's centre is the mean energy of the middle 80% of its filled states, over all its element's atoms, and its marks are the means around their 10% and 90% points. Its count includes its share of the bonds, so a formally empty shell has one too.", "In our tests against measurement (in arXiv:1505.05245 and arXiv:2007.11150), r²SCAN put the d states of Zn and Cd 1.6 to 3.2 eV too high.", "Energies are from the Fermi level, and states are counted down to −12 eV, or −17 for Sc 3d and Zn 3d. A shell may have gaps between its marks, so its centre is a mean and needn't be a level. Weight in a distant band can pull a mark far out, and the centre too.", "Densities of states are of both spins, and are converged to about 5%, except beside narrow peaks and in dips. Those at the Fermi level are averaged over about 0.1 eV, so beside a steep edge they take in its tail.", "The rest of the states lies in shells that aren't named, such as most elements' outer s, or in no orbital, as between the atoms. Most metals' empty p shells aren't projected on, so their neighbours' counts and shares take in part of that weight.", "The d shell of Sc is wide enough to take in part of the neighbours' states, so its weight in the filled states and at the Fermi level can be too high.", "These states are calculated without spin–orbit coupling, which would split Ir 5d."], "structure": {"cell": {"a": 8.438, "c": 5.579}, "sites": [["Sc", "2a", 0, 0, 0], ["Ir", "8f", 0.25, 0.25, 0.25], ["Zn", "8i", 0.3266, 0, 0], ["Zn", "8j", 0.2747, 0.5, 0]], "relaxed_in": "r²SCAN", "starting_structure": "a guess, made by putting other elements into a known structure and scaling its cell"}, "values": {"filled_shells": {"Sc 3d": {"electrons_per_atom": 1.9, "centre_eV": -2.41, "lower_mark_eV": -6.2, "upper_mark_eV": -0.3}, "Ir 5d": {"electrons_per_atom": 8.5, "centre_eV": -2.83, "lower_mark_eV": -5.8, "upper_mark_eV": -0.9}, "Zn 3d": {"electrons_per_atom": 10.0, "centre_eV": -7.46, "lower_mark_eV": -7.9, "upper_mark_eV": -6.8}}, "states_at_the_fermi_level_per_eV_per_atom": 0.35, "mean_states_per_eV_per_atom_in_ranges_from_the_fermi_level": {"−1.5 to 0 eV": 0.48, "−0.3 to 0 eV": 0.38, "0 to 0.3 eV": 0.35, "0 to 1.5 eV": 0.47}, "shares_at_the_fermi_level_percent": {"Ir 5d": 39, "Sc 3d": 21, "Zn 3d": 3, "the rest": 37}, "states_at_the_fermi_level_per_eV_per_atom_of_its_element": {"Sc 3d": 0.96, "Ir 5d": 0.45, "Zn 3d": 0.015}}, "ground_state": {"method": "r²SCAN", "program": "our DFT code", "energy_above_hull_meV_per_atom": 67, "magnetic_order": "none"}, "notes_on_the_results": {"notes": ["Within 1.5 eV of the Fermi level the density of states, per eV and atom and averaged over about 0.1 eV, is highest (0.68) at −0.95 eV. Within 1.5 eV of the Fermi level it is lowest (0.34) at +0.10 eV."]}, "run_times": {"this_property": ["Our DFT code, r²SCAN single point with density of states (13 atoms, 8×8×8 k-mesh, 14×14×14 k-mesh for the density of states): 61 s on 16 vCPUs (Intel Xeon)."]}}